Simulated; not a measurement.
{"step": "CH3CH(CH3)OH* → CH3C(CH3)OH* + H*", "covered_by": "(Cp)*, 3 in the cell, or 1.9 a nm²", "abbreviations": {"Cp": "cyclopentadienyl, C5H5"}, "face": "Ir(111)", "about": "Part of a network of reactions for the thermal atomic layer deposition of Ir on itself. The slab was cut from the crystal at rev-vdW-DF2's lattice (a = 3.859 Å), and is 11.1 Å thick, with its lowest 67% of atoms held. In rev-vdW-DF2's tests of this slab with Cl, CO and an adatom, a finer k-mesh than the energies' moved an energy of adsorption by up to 0.02 eV (1.0%), a wider cell (where the site was the same) by 0.05 eV (2.3%), and more held layers by 0.06 eV (2.9%), where the percentages are of those energies' mean size.", "method": "Plane-wave PAW DFT in our DFT code. rev-vdW-DF2 made the structures and vibrations, from starts that learned potentials proposed, and r²SCAN+rVV10, optB88-vdW and RPBE are single points on those structures. optB88-vdW is close kin to rev-vdW-DF2, so their agreement shows little. RPBE has no dispersion, so it binds large fragments too weakly, to the slab and to each other. A star marks what is adsorbed. Energies are electronic, with no zero-point energy unless they say so. PET-MAD ran with D3 dispersion. The slab is Ir150, with its lowest 100 atoms held, in a cell of 1.61 nm² by 30 Å, with a dipole correction. Its k-mesh is 2×2 shifted for structures and 3×3 shifted for energies, which are extrapolated from a Gaussian smearing of 0.2 eV. Each energy had a search for lower electronic states. rev-vdW-DF2's also tested for a magnet, and the other methods have spin only where it found one. In a bond or a structure the slab's atoms are marked (s) and the layer's (l), and z is from the slab's highest atom under the layer alone. Atoms count as bonded within 1.22 times the sum of their covalent radii plus 0.1 Å, and hollows of different stacking aren't told apart. Wavenumbers are with the slab held still, so by the reduced mass the stretch of a bond to one of its atoms is too low, by up to about half where that atom is much the lighter. The layer is held still too, so the stretch of a heavy atom's bond to one of its light atoms can be several times too low. The layer's copies are spectators, and whatever the equation names is added to them. Every structure has that same count, which stay whole on the slab but are arranged anew, and its energy is taken against the layer alone, as its own search arranged it, which needn't be the lowest way. What is added can squeeze the spectators into the rest of a small cell, which can cost more than on a wide face at this coverage. Only a metal atom that is added, bare or in a complex, may bond to spectators, and not if one of its ligands is their like. Any other bond to one counts as another species, and so as another step. Whether such a layer would form, or last at a process's temperature, isn't tested here. Each reactant and product is at its lowest found, in a cell of its own with the whole layer.", "the_layer_alone_in_rev-vdW-DF2": {"copies_by_their_bonds": {"C to 1 Ir (×5)": 3}}, "search": "The learned potential PET-MAD began 18 scans and 40 guesses with the bonds half made, tried tops in 112 further arrangements of the spectators, and refined the lowest. DFT tried 3 of its lowest paths, and a lower one may exist. Moves between sites, of the spectators too, are taken to be faster than the step.", "known_errors": ["Against 15 barriers of small molecules on Ru, Rh, Ir and NiAl, derived from measurements (three are those of functionals that match molecular beams, one of them RPBE), the mean absolute error was 0.41 eV (46% of the mean size) in rev-vdW-DF2, 0.50 (55%) in r²SCAN+rVV10, 0.35 (39%) in optB88-vdW and 0.16 (18%) in RPBE. On average rev-vdW-DF2 put the 7 from the gas 0.56 eV (77%) too low, the 5 splittings on the surface 0.29 eV (31%) too low and the 3 recombinations 0.28 eV (22%) too high. In rev-vdW-DF2, 29 differences between them of over 0.2 eV (0.87 on average) were 58% off, and 86% had the right sign. So rev-vdW-DF2 missed our pass mark (0.2 eV and 25%, with differences under 50% off and 85% right in sign). RPBE met it. Trends between faces are barely tested. No measured case had a halogen, a precursor or a large ligand, or was on Mo or a silicide.", "That check is of clean faces. Among spectators only two values were checked, water's binding among O on Ru and CO's barrier to burning among O on Rh (with 0.44 of a layer, against the measured 0.5), and the mean absolute error was 0.18 eV (20% of the mean size) in rev-vdW-DF2, 0.33 (37%) in r²SCAN+rVV10, 0.18 (21%) in optB88-vdW and 0.27 (30%) in RPBE. These are too few for a pass.", "A lower arrangement may exist. A fragment that is no step's reactant has seldom had such a start.", "Of 161 random states and tops on covered faces, a search twice as long from another seed found one lower by over 0.1 eV for 29 (18%), by 1.12 eV at most, and only a higher one for 25. It found one for 1 of the 2 that had none.", "In 14 random cases with no spin in the narrower cells, VASP's r²SCAN+rVV10 gave the saddles' heights over their two ends within 0.008 eV of this program's on average (1.0% of their mean size), and 0.04 eV at worst."], "outcome": "The top is a saddle that was converged on DFT's forces, with a negative curvature along its mode. DFT relaxations from its two sides gave the structures before and after it. Those could stop at 0.05 eV/Å, so either may be a shelf and no true minimum.", "top_above_the_reactants_eV": {"covered": {"rev-vdW-DF2": 0.79, "r²SCAN+rVV10": 0.8, "optB88-vdW": 0.86}, "clean": {"rev-vdW-DF2": 0.8, "r²SCAN+rVV10": 0.85, "optB88-vdW": 0.86, "RPBE": 0.94}}, "top_above_the_free_molecule_eV": {"covered": {"rev-vdW-DF2": 0.11, "r²SCAN+rVV10": -0.07, "optB88-vdW": 0.09, "RPBE": 1.38, "range": "1.45 eV, 352% of their mean size (0.18 eV without RPBE)", "signs": "differ"}, "clean": {"rev-vdW-DF2": -0.06, "r²SCAN+rVV10": -0.24, "optB88-vdW": -0.05, "RPBE": 0.97}}, "rise_of_the_top_from_the_clean_face_eV": {"rev-vdW-DF2": 0.17, "r²SCAN+rVV10": 0.16, "optB88-vdW": 0.14, "RPBE": 0.41, "range": "0.27 eV, 123% of their mean size (0.03 eV without RPBE)", "signs": "agree"}, "rates": {"about": "By transition-state theory, at kT/h over the highest in free energy of the top and the two sides, with no tunnelling, diffusion or count of equivalent paths. Where two fragments meet, a constant is per site, and is to be multiplied by both coverages. The adsorbate's atoms vibrate harmonically on a rigid slab, with imaginary modes and those under 50 cm⁻¹ raised to that, which understates the entropy of what is loosely bound. They leave out the layer's own vibrations and the entropy of its arrangements. The products apart have no energy here, so no rise to them is counted.", "°C": [200, 300, 400], "forward": {"rev-vdW-DF2_zero_point_change_to_the_top_eV": -0.17, "rev-vdW-DF2_prefactor_over_the_top_at_300_°C_per_s": "2.7e+12", "log10_rate_constant_per_s": {"rev-vdW-DF2": [5.8, 7.1, 7.9], "r²SCAN+rVV10": [5.7, 6.9, 7.8], "optB88-vdW": [5.1, 6.4, 7.4], "RPBE": [3.4, 5.0, 6.2], "range": [2.4, 2.1, 1.7], "range_without_RPBE": [0.7, 0.7, 0.5]}}, "from_the_gas": {"about": "Of an ideal gas that is trapped at every collision, and then either leaves or takes this step, on 15 sites a nm². It assumes a free way to where the path begins, which may be a ready hole in the layer, so the real chance may be orders of magnitude lower.", "collisions_per_site_and_s_at_10_Pa": [10000.0, 9500.0, 8700.0], "log10_chance_per_collision_if_the_way_in_is_free": {"rev-vdW-DF2": [-4.0, -3.9, -3.8], "r²SCAN+rVV10": [-2.1, -2.3, -2.5], "optB88-vdW": [-3.8, -3.8, -3.7], "RPBE": [-17.6, -15.2, -13.4], "range": [15.5, 12.9, 10.9], "range_without_RPBE": [1.9, 1.6, 1.3]}}}, "in_rev-vdW-DF2": {"apart": {"CH3CH(CH3)OH*": "no bond to the slab", "H*": "H to 1 Ir"}, "along_the_path": {"before": {"eV_against_the_top_on_the_structures_mesh": -0.84, "parting_C5–H6_Å": 1.13, "bonded": "no bond to the slab"}, "top": {"eV_against_the_top_on_the_structures_mesh": 0.0, "parting_C5–H6_Å": 1.64, "bonded": "H to 1 Ir"}, "after": {"eV_against_the_top_on_the_structures_mesh": -0.69, "parting_C5–H6_Å": 2.5, "bonded": "C to 1 Ir; H to 3 Ir"}}, "at_the_top": {"bonds_to_the_slab_Å": {"H6–Ir(s)": [1.63]}, "own_bonds_Å": {"C1–C5": 1.52, "C5–C7": 1.51, "C5–O11": 1.39}, "bader_charge_e": 0.05, "bader_charges_e": {"C1": 0.02, "C5": 0.49, "C7": 0.02, "O11": -1.08}, "work_function_eV": {"the_layer_alone": 4.04, "with_it": 3.92}, "wavenumbers_cm-1": "804i 62 71 74 152 168 252 265 289 356 409 441 460 549 779 911 964 973 1044 1110 1194 1310 1341 1350 1405 1408 1420 1428 2014 2892 2918 2962 2981 3000 3011 3161", "to_the_nearest_spectators_Å": ["H8–H(l) 2.47", "O11–H(l) 2.54", "H12–H(l) 2.80"], "structure_Å": "C1 0.00 0.00 3.22; H2 -0.01 -0.33 4.27; H3 0.95 -0.31 2.75; H4 -0.07 1.10 3.18; C5 -1.17 -0.66 2.50; H6 -0.73 0.35 1.29; C7 -2.52 -0.17 2.97; H8 -3.33 -0.73 2.47; H9 -2.59 -0.33 4.06; H10 -2.66 0.90 2.75; O11 -0.99 -2.03 2.61; H12 -1.64 -2.48 2.01; Ir(s) -1.26 -0.44 -0.03; H(l) -5.60 0.25 2.48; H(l) 0.70 -3.92 2.41; H(l) -2.54 -5.10 2.41"}}, "notes": ["CH3CH(CH3)OH* is bound differently on the clean face (O to 1 Ir), so the two faces' values are of unlike states.", "Some of the clean face's values are from a cell of another width.", "In RPBE the reactant lies above the free molecule at this structure, so barriers and rates from that state mean little there."], "doubts": ["The barrier to getting through the layer from the gas has no estimate here, and may be what limits this step."], "run_times": ["a search for a fragment's layers with the learned potential PET-MAD (230 atoms): 4,885 s on 16 vCPUs (AMD EPYC).", "anneals by molecular dynamics, and relaxations with a learned potential, and not DFT (180 atoms): 146 s on one shared H100.", "relaxations with a learned potential, and not DFT (180 atoms): 1 s on one shared H100.", "rev-vdW-DF2 relaxation of a slab in our DFT code, 4 runs (180 atoms): 257 to 403 s each on 16 vCPUs (AMD EPYC, Intel Xeon).", "a run of our DFT code that needed more memory, 2 runs (180 to 192 atoms): 269 to 338 s each on 16 vCPUs (AMD EPYC).", "rev-vdW-DF2 single point on a slab in our DFT code, with a search for lower electronic states, 2 runs (180 to 192 atoms): 884 to 1,063 s each on 32 vCPUs (AMD EPYC).", "a search for a fragment's poses with the learned potential PET-MAD (162 atoms): 1,286 s on 16 vCPUs (Intel Xeon).", "a search for a step's saddles with the learned potential PET-MAD, 2 runs (162 to 192 atoms): 2,009 to 3,957 s each on 16 vCPUs (Intel Xeon).", "a search for a fragment's poses among spectators with the learned potential PET-MAD (192 atoms): 905 s on 16 vCPUs (AMD EPYC).", "rev-vdW-DF2 search for a saddle and its ends in our DFT code, with the learned potential PET-MAD choosing the steps (192 atoms): 3,590 s on 16 vCPUs (Intel Xeon).", "r²SCAN+rVV10 single point on a slab in our DFT code, with a search for lower electronic states, 2 runs (180 to 192 atoms): 746 to 2,191 s each on 16 vCPUs (AMD EPYC, Intel Xeon).", "optB88-vdW single point on a slab in our DFT code, with a search for lower electronic states, 2 runs (180 to 192 atoms): 331 to 746 s each on 16 vCPUs (AMD EPYC, Intel Xeon).", "RPBE single point on a slab in our DFT code, with a search for lower electronic states, 2 runs (180 to 192 atoms): 209 to 235 s each on 16 vCPUs (AMD EPYC).", "rev-vdW-DF2 single point on a slab in our DFT code, with a search for lower electronic states (180 atoms): 118 s on 16 vCPUs (AMD EPYC).", "rev-vdW-DF2 force constants of an adsorbate by finite differences in our DFT code, 2 runs (192 atoms): 2,132 to 3,702 s each on 16 vCPUs (AMD EPYC, Intel Xeon)."]}